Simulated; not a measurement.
{"formula": "Ho3Ir3Ga8", "space_group": "Immm", "property": "orbital make-up of the electronic states", "method": {"name": "r²SCAN, with Löwdin's projections of the states", "program": "our DFT code", "known_error": "In our tests on 61 crystals, our DFT code and VASP agreed within 0.05 eV on a centre and 1 point on a share nine times in ten, but another choice of orbitals often changes a share by 10 to 60% of itself, and typically moves a centre by 0.1 eV, or by 0.3 for an early metal's d and 0.7 for a metal's p."}, "notes": ["Our DFT code projects the states on free atoms' orbitals, made orthogonal by Löwdin's method, and our own script averages over energy, so counts and shares are approximate.", "A shell's centre is the mean energy of the middle 80% of its filled states, over all its element's atoms, and its marks are the means around their 10% and 90% points. Its count includes its share of the bonds, so a formally empty shell has one too.", "Energies are from the Fermi level, and states are counted down to −12 eV, or −17 for Ho 5d, Ga 4s and Ga 4p. A shell may have gaps between its marks, so its centre is a mean and needn't be a level. Weight in a distant band can pull a mark far out, and the centre too.", "Densities of states are of both spins, and are converged to about 5%, except beside narrow peaks and in dips. Those at the Fermi level are averaged over about 0.1 eV, so beside a steep edge they take in its tail.", "The rest of the states lies in shells that aren't named, such as most elements' outer s, or in no orbital, as between the atoms. Most metals' empty p shells aren't projected on, so their neighbours' counts and shares take in part of that weight.", "The d shell of Ho is wide enough to take in part of the neighbours' states, so its weight in the filled states and at the Fermi level can be too high.", "These states are calculated without spin–orbit coupling, which would split Ir 5d.", "The remaining notes are on the crystal's structure and ground state.", "Ho is calculated as trivalent, with its 4f electrons held in the core, so their moment and levels are left out. Its PAW file is pslibrary's, regenerated with an added f projector that was set by agreement with VASP.", "The ground state's values with spin–orbit coupling are our DFT code's without it, plus the changes that VASP finds in r²SCAN, since our DFT code can't add it with our PAW files that hold 4f electrons in the core."], "values": {"filled_shells": {"Ho 5d": {"electrons_per_atom": 2.1, "centre_eV": -2.83, "lower_mark_eV": -7.4, "upper_mark_eV": -0.4}, "Ir 5d": {"electrons_per_atom": 8.0, "centre_eV": -2.94, "lower_mark_eV": -5.1, "upper_mark_eV": -1.1}, "Ga 4s": {"electrons_per_atom": 1.0, "centre_eV": -7.12, "lower_mark_eV": -10.0, "upper_mark_eV": -2.5}, "Ga 4p": {"electrons_per_atom": 2.2, "centre_eV": -3.58, "lower_mark_eV": -8.1, "upper_mark_eV": -0.7}}, "states_at_the_fermi_level_per_eV_per_atom": 0.43, "mean_states_per_eV_per_atom_in_ranges_from_the_fermi_level": {"−1.5 to 0 eV": 0.5, "−0.3 to 0 eV": 0.47, "0 to 0.3 eV": 0.33, "0 to 1.5 eV": 0.27}, "shares_at_the_fermi_level_percent": {"Ga 4p": 39, "Ho 5d": 27, "Ir 5d": 24, "Ga 4s": 4, "the rest": 6}, "states_at_the_fermi_level_per_eV_per_atom_of_its_element": {"Ho 5d": 0.54, "Ir 5d": 0.49, "Ga 4s": 0.029, "Ga 4p": 0.29}}, "structure": {"cell": {"a": 4.157, "b": 9.734, "c": 12.258}, "sites": [["Ho", "2a", 0, 0, 0], ["Ho", "4i", 0, 0, 0.3312], ["Ir", "2d", 0.5, 0, 0.5], ["Ir", "4h", 0, 0.2222, 0.5], ["Ga", "8l", 0, 0.2843, 0.1234], ["Ga", "8l", 0, 0.3707, 0.3296]], "relaxed_in": "r²SCAN", "starting_structure": "a calculated one from the Materials Project"}, "ground_state": {"method": "r²SCAN", "program": "our DFT code", "energy_above_hull_meV_per_atom": 60, "magnetic_order_without_4f_moments": "none"}, "notes_on_the_results": {"notes": ["Within 1.5 eV of the Fermi level the density of states, per eV and atom and averaged over about 0.1 eV, is highest (0.78) at the lower end of that range. Within 1.5 eV of the Fermi level it is lowest (0.15) at the upper end of that range."]}, "run_times": {"this_property": ["Our DFT code, r²SCAN single point with density of states (14 atoms, 9×9×9 k-mesh, 17×17×17 k-mesh for the density of states): 2.0 min on 16 vCPUs (AMD EPYC)."]}}